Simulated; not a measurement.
{"material": "amorphous Ge₂₁Sb₁₇Te₆₂", "family": "selector and phase-change alloys", "design": {"base": "Te", "second": "Ge", "second_percent": 21, "third": "Sb", "third_percent": 17, "fourth": null, "fourth_percent": 0}, "nominal_atomic_percent": {"Ge": 21.0, "Sb": 17.0, "Te": 62.0}, "method": "One cell of this glass, which learned potentials quenched from the melt and DFT then relaxed. One cell's values scatter about the glass's. The melts were cooled under a load, which was chosen to bring six trial glasses near their measured densities. So fast a quench leaves more disorder than a real glass has, and the composition may really crystallise or unmix. VASP then calculated the cells in r²SCAN+rVV10 at one k-point, without spin. A cell counts as relaxed if no force is over 0.15 eV/Å. A learned potential proposes how the ions follow a strain or a field, and directions in which it slides are pinned. That can leave one cell's modulus a fifth too high. The moduli are Voigt's averages, an upper bound. Neighbours are counted within 0.4 Å of the sum of their covalent radii but not across four-membered rings, and their means are over the atoms. The mean bond length averages each kind of bond's median. The formation energy is from the elements' crystals and molecules, whose runs had their own cutoff and k-meshes, with no correction. The electrons' responses are plain r²SCAN's. The spectrum is of independent electrons on a finer mesh, with the empty bands raised by HSE06's shift. Tauc's line is fitted where α is 100,000 to 400,000 per cm. The index is at 1550 nm, from that spectrum alone. The index leaves out the defects' absorption, below the Tauc gap or under 0.25 eV in r²SCAN. A nearly gapless cell's index can be a fifth from the others'.", "check_against_measurements": {"summary": "Against measurements on chalcogenide films and glasses, this method's mean error, and its root-mean-square error in a change, were: density 3% low and 4% (32 cases, and 1 with no value); Young's modulus 14% low and 20% (32 cases); index 7% high and 11% (18 cases); dielectric constant κ 4% high and 24% (8 cases, and 2 with no value); Tauc gap 22% low and 29% (27 cases). Over amorphous materials of all sorts, they were 1% high and 2% for 50 bond lengths, and 1% high and 13% for 53 coordination numbers. Between like materials the Tauc gap did no better than predicting no change. There were too few cases to judge dielectric constant κ. No formation energy or thermal conductivity was compared.", "properties": {"density": {"bar": "met", "least_change_taken_as_resolved": "10%"}, "Young's modulus": {"bar": "missed, with an error in a change of 20%, against a bar of 13% and 44% for predicting no change", "least_change_taken_as_resolved": "22%"}, "refractive index": {"bar": "missed, with an error in a change of 11%, against a bar of 3.5% and 22% for predicting no change", "least_change_taken_as_resolved": "13%"}, "mean bond length": {"bar": "missed, with an error in a change of 2.7% among films, against a bar of 2% and 22% for predicting no change", "least_change_taken_as_resolved": "4%"}, "mean coordination number": {"bar": "missed, with an error in a change of 13% (15% among films), against a bar of 10% and 69% for predicting no change", "least_change_taken_as_resolved": "17%"}}, "failed": {"Tauc gap, between like materials": "an error in a change of 29%, against a bar of 9% and 24% for predicting no change"}}, "atoms_in_the_cell": {"Ge": 22, "Sb": 18, "Te": 65}, "density_g_per_cm3": 5.648, "youngs_modulus_gpa": 21.492, "mean_coordination": 2.705, "mean_bond_length_angstrom": 2.795, "formation_energy_ev_per_atom": 0.044, "refractive_index": 4.812, "tauc_gap_ev": 0.526, "bulk_modulus_gpa": 17.402, "shear_modulus_gpa": 8.303, "hse06_gap_between_levels_at_gamma_ev": 0.674, "failures": ["It gave no response to a field. Its gap in r²SCAN is under 0.25 eV, which is too narrow for a finite field."], "structure_from_the_learned_potential": {"cubic_cell_side_angstrom": 15.1, "positions_angstrom": {"Ge": [[4.999, 15.004, 3.64], [1.308, 4.357, 14.827], [0.819, 14.762, 7.489], [7.651, 6.627, 5.545], [5.882, 10.811, 4.674], [13.959, 13.288, 6.83], [7.204, 6.681, 11.839], [4.9, 8.686, 1.645], [8.209, 15.07, 1.19], [4.754, 12.292, 0.994], [1.194, 5.242, 6.239], [4.375, 0.917, 14.953], [13.733, 0.919, 11.745], [5.416, 5.55, 4.794], [13.357, 9.298, 6.46], [11.116, 12.93, 9.642], [6.733, 0.653, 5.458], [6.634, 2.454, 9.004], [12.698, 5.765, 7.936], [5.521, 6.044, 8.242], [7.725, 9.193, 5.427], [7.661, 3.519, 13.935]], "Sb": [[14.253, 4.348, 12.116], [12.699, 8.877, 10.632], [11.281, 2.289, 14.763], [0.617, 11.252, 11.447], [4.099, 13.382, 12.214], [11.312, 13.504, 2.898], [5.441, 9.788, 8.789], [2.863, 1.21, 10.533], [1.386, 3.658, 10.186], [7.392, 13.168, 8.23], [10.885, 0.292, 7.124], [8.357, 4.01, 2.986], [4.451, 9.551, 12.944], [1.738, 10.85, 7.638], [0.959, 8.498, 4.111], [5.018, 4.169, 13.576], [11.53, 10.072, 0.41], [10.722, 3.059, 5.937]], "Te": [[2.542, 9.432, 10.484], [6.234, 1.672, 1.934], [0.847, 2.066, 2.469], [6.388, 11.15, 11.124], [12.726, 6.29, 14.34], [6.282, 6.629, 14.264], [14.72, 5.962, 1.211], [14.85, 2.34, 14.388], [8.823, 1.097, 13.809], [7.83, 3.03, 5.904], [6.438, 10.149, 0.12], [14.266, 11.021, 8.89], [11.669, 2.751, 11.874], [2.953, 7.847, 0.097], [11.083, 3.833, 8.602], [2.719, 11.583, 13.916], [2.845, 14.604, 1.547], [6.09, 13.788, 14.186], [4.453, 3.71, 7.948], [6.347, 6.698, 2.553], [0.562, 11.862, 5.168], [2.093, 0.179, 13.024], [10.194, 1.091, 2.678], [8.806, 8.753, 11.675], [2.142, 14.78, 5.2], [6.681, 12.838, 3.019], [5.529, 1.504, 11.354], [13.279, 10.522, 2.629], [12.998, 14.761, 9.408], [3.573, 3.749, 0.889], [10.011, 12.474, 0.582], [2.079, 5.935, 3.736], [5.501, 0.299, 7.784], [13.851, 12.817, 14.551], [13.195, 7.924, 3.932], [0.57, 7.914, 7.057], [13.671, 3.728, 2.575], [9.124, 14.618, 9.982], [10.941, 6.894, 11.754], [14.371, 6.341, 9.892], [4.894, 6.899, 10.622], [4.468, 7.596, 6.431], [8.711, 13.968, 5.736], [0.042, 2.073, 8.181], [2.312, 13.355, 9.105], [9.794, 10.135, 4.156], [13.01, 0.162, 5.206], [11.34, 7.96, 7.651], [13.637, 5.007, 5.576], [9.983, 5.874, 4.469], [14.404, 9.199, 12.917], [9.693, 8.514, 1.903], [13.919, 14.084, 1.892], [9.554, 4.732, 0.248], [8.263, 4.328, 11.473], [11.165, 11.247, 11.6], [1.839, 5.653, 12.654], [8.095, 6.171, 8.136], [4.751, 11.882, 6.768], [2.382, 2.456, 4.79], [3.679, 10.22, 3.377], [8.217, 10.053, 7.861], [11.231, 11.938, 7.21], [0.834, 9.41, 1.18], [12.111, 14.582, 13.335]]}}, "structure_relaxed_by_dft": {"cubic_cell_side_angstrom": 15.259, "positions_angstrom": {"Ge": [[5.223, 15.106, 3.518], [1.236, 4.388, 14.919], [0.927, 15.151, 7.507], [7.661, 6.585, 5.69], [5.736, 10.965, 4.814], [14.213, 13.602, 6.748], [7.281, 6.758, 12.102], [5.064, 8.498, 2.32], [8.416, 15.074, 0.889], [4.776, 12.271, 1.098], [2.326, 6.09, 6.517], [4.462, 0.738, 15.077], [13.815, 0.986, 11.858], [5.794, 4.873, 5.185], [13.327, 9.52, 6.33], [11.437, 13.291, 9.775], [6.753, 0.602, 5.535], [6.688, 2.466, 9.297], [12.846, 5.884, 8.024], [5.621, 6.159, 8.552], [7.605, 9.243, 5.458], [7.556, 3.498, 14.081]], "Sb": [[14.17, 4.549, 12.464], [12.921, 9.06, 10.687], [11.306, 2.296, 14.809], [0.709, 11.437, 11.665], [4.159, 13.178, 12.445], [11.624, 13.54, 2.774], [5.445, 10.126, 9.045], [2.726, 1.204, 11.021], [0.924, 3.734, 10.347], [7.511, 13.291, 8.35], [11.036, 0.251, 7.03], [8.606, 3.793, 2.901], [4.296, 9.294, 13.746], [1.557, 10.815, 7.528], [0.934, 8.677, 4.031], [4.783, 4.32, 13.515], [11.371, 9.862, 0.343], [11.475, 3.659, 5.597]], "Te": [[2.592, 9.779, 10.373], [6.557, 1.562, 1.893], [0.848, 2.002, 2.519], [6.657, 11.826, 10.957], [12.783, 6.553, 14.801], [6.253, 6.593, 14.504], [14.805, 5.932, 1.333], [14.914, 2.398, 14.407], [8.904, 1.144, 13.71], [7.802, 3.0, 5.833], [6.349, 10.038, 0.335], [14.506, 11.475, 9.019], [11.882, 2.954, 11.857], [3.05, 7.72, 0.566], [11.239, 3.844, 8.378], [2.577, 11.526, 14.245], [3.063, 14.731, 1.752], [6.163, 13.71, 14.404], [4.483, 3.818, 8.437], [6.415, 5.477, 2.608], [0.271, 11.958, 5.083], [2.187, 15.207, 13.501], [10.499, 0.877, 2.321], [8.873, 8.801, 11.768], [2.785, 0.136, 5.613], [6.734, 12.82, 3.041], [5.492, 1.233, 11.498], [13.252, 10.452, 2.41], [13.279, 15.234, 9.355], [3.484, 3.56, 0.69], [10.069, 12.426, 0.64], [2.321, 6.227, 3.801], [5.63, 0.302, 7.923], [13.726, 12.806, 14.378], [13.266, 8.005, 3.955], [0.439, 8.192, 7.133], [13.79, 3.595, 2.634], [9.338, 14.899, 9.919], [11.115, 7.127, 11.951], [14.566, 6.302, 9.971], [5.058, 7.323, 10.816], [4.476, 7.713, 6.763], [8.776, 14.132, 5.644], [15.096, 2.228, 8.065], [2.133, 14.063, 9.573], [9.71, 10.178, 4.221], [13.213, 0.327, 5.083], [11.437, 8.067, 7.754], [13.897, 5.173, 5.686], [10.022, 5.944, 4.46], [14.644, 9.286, 12.985], [9.515, 8.498, 2.02], [14.157, 14.076, 1.504], [9.612, 4.702, 0.131], [8.216, 4.39, 11.605], [11.23, 11.298, 11.469], [2.098, 5.657, 12.783], [8.196, 6.336, 8.256], [4.8, 12.183, 6.932], [2.397, 2.693, 4.756], [3.551, 10.475, 3.427], [8.212, 10.134, 7.842], [11.399, 12.654, 7.151], [0.745, 9.301, 1.152], [12.041, 14.696, 13.212]]}}, "run_times": ["melt and quench on a learned NEP in LAMMPS, and an anneal on PET-MAD-S 1.6, 6 runs (98 to 105 atoms): 715 to 1,763 s each on 4 vCPUs (AMD EPYC, Intel Xeon).", "r²SCAN+rVV10 relaxation in VASP, 5 runs (98 to 105 atoms): 832 to 2,387 s each on 16 vCPUs (AMD EPYC, Intel Xeon).", "r²SCAN response to a field in VASP, with no result, 3 runs: 114 to 2,984 s each on 16 vCPUs (AMD EPYC, Intel Xeon).", "r²SCAN+rVV10 elastic constants in VASP, 5 runs (98 to 105 atoms): 997 to 1,339 s each on 16 vCPUs (AMD EPYC, Intel Xeon).", "HSE06 levels in VASP, 4 runs (98 to 105 atoms): 158 to 240 s each on 16 vCPUs (AMD EPYC, Intel Xeon).", "r²SCAN optical spectrum in VASP, 4 runs (98 to 105 atoms): 575 to 975 s each on 16 vCPUs (AMD EPYC, Intel Xeon).", "r²SCAN response to a field in VASP (102 atoms): 5,441 s on 16 vCPUs (Intel Xeon)."]}